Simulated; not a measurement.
{"formula": "La6SnAs4", "space_group": "Cmcm", "property": "Mössbauer parameters", "of": {"nucleus": "119Sn"}, "method": {"name": "r²SCAN+rVV10", "program": "dft", "known_error": "In our tests its isomer shifts missed 27 measured ones by 0.12 mm/s on average, and its splittings were typically a quarter off, and too large for tin(II)."}, "notes": ["The parameters are for atoms at rest. Velocities are for the γ ray of 23.87 keV. The splitting has the sign of eQVzz, for the excited level's tabulated quadrupole moment Q of −132 mb (Stone, IAEA, INDC(NDS)-0833, 2021).", "The hyperfine field rests on the calculated magnetic order, leaves out its orbital and dipolar parts, and isn't given as a value. At Sb in Pd₂MnSb it was 15% too large (Phys. Rev. C 13, OSTI 7362589).", "The isomer shift is against CaSnO₃ or SnO₂, from the density at the nucleus by a straight line that is fitted to the measured shifts of 27 sites. How well it ranks similar crystals hasn't been tested.", "Spin–orbit coupling is left out, which can move the gradients at and beside Sn. In our tests it moved some heavy elements' by next to nothing, and Bi's in Bi₂Se₃ by over half.", "The gradients are those of the magnetic state, whose order, uneven filling of the orbitals or slight distortion can give a site a gradient or an asymmetry that the structure's symmetry forbids.", "The remaining notes are on the crystal's structure and ground state.", "r²SCAN+rVV10 can give a metal moments that are too large, or that the real one lacks, and can choose the wrong order."], "caution": "The crystal's structure or ground state is in some doubt; see the notes after the results.", "structure": {"cell": {"a": 4.403, "b": 14.253, "c": 22.142}, "sites": [["La", "4a", 0, 0, 0], ["La", "4c", 0, 0.1705, 0.25], ["La", "8f", 0, 0.2737, 0.5829], ["La", "8f", 0, 0.4553, 0.1626], ["Sn", "4c", 0, 0.8369, 0.25], ["As", "8f", 0, 0.0903, 0.1251], ["As", "8f", 0, 0.3621, 0.0421]], "relaxed_in": "r²SCAN+rVV10", "starting_structure": "a calculated one from the Alexandria database"}, "values": {"sites": {"Sn": {"isomer_shift_mm_per_s": 1.93, "quadrupole_splitting_mm_per_s": 0.72, "Vzz_1e21_V_per_m2": -8.38, "asymmetry": 0.48, "Vzz_axis": "along a", "contact_hyperfine_field_T": null}}}, "ground_state": {"method": "r²SCAN+rVV10", "program": "dft", "energy_above_hull_meV_per_atom": 8, "magnetic_order": "ferromagnetic", "kind_of_order_is_decided_in_this_method": false}, "notes_on_the_results": {"notes": ["At Sn the calculation gives a contact hyperfine field of +1.7 T, counted as positive along the crystal's net spin moment.", "By Löwdin's projections, Sn's valence shell holds 1.43 s and 3.30 p electrons, of which the p orbital along the axis of Vzz holds 1.09 electrons, and the two across it 1.10 each on average. These counts move charge from anions to cations, so they compare only between sites with like neighbours, and to about 0.03 electron. In our tests an imbalance of under 0.2 electron followed the gradient poorly. In a few test crystals an s electron was worth about +3.6 mm/s of shift, and a p electron −0.4.", "The remaining notes are on the crystal's structure and ground state.", "The magnetic order is undecided, since a rougher run with opposed spins, which are slight within the atomic spheres, ended near or below parallel spins and wasn't followed up."]}, "run_times": {"this_property": ["r²SCAN+rVV10 single point with electric field gradients, 2 runs (22 atoms, spin-polarised): 83 s (160 k-points) and 5.2 min (300 k-points) on 16 vCPUs.", "r²SCAN+rVV10 single point (22 atoms, 160 k-points, spin-polarised): 2.5 min on 16 vCPUs (AMD EPYC).", "Together these used 2.4 vCPU-hours."]}}